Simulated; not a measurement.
{"formula": "LaEuGa3O7", "space_group": "Cmm2", "property": "Mössbauer parameters", "of": {"nucleus": "151Eu"}, "method": {"name": "r²SCAN", "program": "dft", "known_error": "In our tests its isomer shifts missed 26 measured ones by 1.3 mm/s on average, of a range of 14."}, "notes": ["The parameters are for atoms at rest. Velocities are for the γ ray of 21.54 keV. The coupling is eQVzz, for the ground level's tabulated quadrupole moment Q of +903 mb (Stone, IAEA, INDC(NDS)-0833, 2021).", "The isomer shift is against EuF₃, from the density at the nucleus by a straight line that is fitted to the measured shifts of 26 sites. It spreads the shifts of Eu(II) about half as widely again as they are measured. For Eu(III) it has held only in oxides and a fluoride. Beside Cl and Br, r²SCAN left that ion partly divalent, and its shift 4 mm/s too low. We haven't compared this nucleus's calculated couplings with measured ones.", "Spin–orbit coupling is left out, which can move the gradients at and beside Eu. In our tests it moved some heavy elements' by next to nothing, and Bi's in Bi₂Se₃ by over half.", "The gradients are those of the magnetic state, whose order, uneven filling of the orbitals or slight distortion can give a site a gradient or an asymmetry that the structure's symmetry forbids.", "In a metal, Eu that is really trivalent or of intermediate valence can come out too nearly divalent, with a shift that is several mm/s too low.", "The remaining notes are on the crystal's structure and ground state.", "r²SCAN can make the volume of a compound of divalent Eu 5% too small.", "r²SCAN can choose the wrong magnetic order in a metal."], "caution": "The crystal's structure or ground state is in some doubt; see the notes after the results.", "structure": {"cell": {"a": 11.323, "b": 11.403, "c": 5.324}, "sites": [["La", "4e", 0, 0.1638, 0], ["Eu", "4d", 0.3387, 0, 0.017], ["Ga", "4c", 0.25, 0.25, 0.5053], ["Ga", "4d", 0.1447, 0, 0.4741], ["Ga", "4e", 0, 0.3568, 0.541], ["O", "2a", 0, 0, 0.3112], ["O", "2b", 0, 0.5, 0.6934], ["O", "4d", 0.133, 0, 0.813], ["O", "4e", 0, 0.3543, 0.2025], ["O", "8f", 0.1242, 0.2844, 0.7117], ["O", "8f", 0.2087, 0.1264, 0.302]], "relaxed_in": "r²SCAN", "starting_structure": "a guess, made by putting other elements into another crystal's structure, and relaxing or resizing it with learned potentials"}, "values": {"sites": {"Eu": {"isomer_shift_mm_per_s": -12.8, "quadrupole_coupling_mm_per_s": -22.34, "Vzz_1e21_V_per_m2": -17.8, "asymmetry": 0.24, "Vzz_axis": "at 23° to its shortest bond (to O)"}}}, "ground_state": {"method": "r²SCAN", "program": "dft", "energy_above_hull_meV_per_atom": 16, "magnetic_order": "ferromagnetic", "kind_of_order_is_decided_in_this_method": false}, "notes_on_the_results": {"notes": ["No hyperfine field is given, since in our tests at Eu and Gd its contact part was 3 to 8 times the whole measured field.", "The remaining notes are on the crystal's structure and ground state.", "Going by its formulas, the lowest mixture of competing phases holds more trivalent Eu than the crystal does. r²SCAN binds that ion too weakly, and so puts the crystal too low against that mixture.", "The magnetic order is undecided, since the lowest states are too close to rank with confidence.", "r²SCAN puts europium's filled 4f states too high, which often closes a gap, and then makes its magnetic order unreliable. In that functional the crystal's electrons nearly fill whole bands, so the real one may well be a semiconductor."]}, "run_times": {"this_property": ["r²SCAN single point with electric field gradients, 2 runs (24 atoms, spin-polarised): 2.9 min (252 k-points) and 6.4 min (512 k-points) on 16 vCPUs (Intel Xeon)."]}}